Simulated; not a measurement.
{"formula": "C13H12Cl2N2OZn", "space_group": "P-1", "property": "band gap", "method": {"name": "HSE06, without phonons or spin–orbit coupling, but for the values that name the coupling", "program": "dft", "known_error": ""}, "notes": ["Coordinates of k are in the reciprocal axes of the conventional cell."], "values": {"band_gap_eV": 2.9, "gap_type": "indirect", "valence_top_at": "zone-boundary point k = (0, 0.5, −0.5)", "conduction_bottom_at": "zone-boundary point k = (0, 0, 0.5)", "least_direct_gap_eV": 2.93, "least_direct_gap_at": "zone-boundary point k = (0, 0.5, −0.5)", "band_gap_with_spin_orbit_eV": 2.9}, "structure": {"cell": {"a": 8.005, "b": 9.03, "c": 10.727, "alpha": 87.63, "beta": 77.08, "gamma": 64.55}, "sites": [["N", "2i", 0.0254, 0.3286, 0.4088], ["N", "2i", 0.0578, 0.5145, 0.212], ["H", "2i", 0.0604, 0.9398, 0.7919], ["H", "2i", 0.0575, 0.2171, 1.0165], ["H", "2i", 0.2004, 0.8316, 0.0208], ["H", "2i", 0.2395, 0.9258, 0.2814], ["H", "2i", 0.2669, 0.6788, 0.8938], ["H", "2i", 0.2633, 0.5814, 0.5896], ["H", "2i", 0.2633, 0.7442, 0.46], ["H", "2i", 0.3163, 0.1735, 0.5067], ["H", "2i", 0.3386, -0.0103, 0.6871], ["H", "2i", 0.368, 0.215, 0.9301], ["H", "2i", 0.4077, 0.3892, 0.7447], ["H", "2i", 0.438, 0.6767, 0.9749], ["Zn", "2i", 0.2613, 0.336, 0.2883], ["C", "2i", 0.0255, 0.228, 0.5123], ["C", "2i", 0.0503, 0.022, 0.7142], ["C", "2i", 0.0779, 0.6087, 0.1165], ["C", "2i", 0.0748, 0.2917, 0.9377], ["C", "2i", 0.119, 0.9016, 0.3267], ["C", "2i", 0.1144, 0.4826, 0.739], ["C", "2i", 0.1256, 0.5845, 0.632], ["C", "2i", 0.1323, 0.7991, 0.4273], ["C", "2i", 0.1951, 0.151, 0.5538], ["C", "2i", 0.2075, 0.0485, 0.6546], ["C", "2i", 0.25, 0.2914, 0.8885], ["C", "2i", 0.2726, 0.3869, 0.7865], ["C", "2i", 0.2896, 0.7035, 0.9859], ["O", "2i", 0.2543, 0.5954, 0.0791], ["Cl", "2i", 0.4012, 0.1094, 0.1593], ["Cl", "2i", 0.4586, 0.3866, 0.3727]], "relaxed_in": "r²SCAN+rVV10", "starting_structure": "a measured one from the Crystallography Open Database"}, "ground_state": {"method": "r²SCAN+rVV10", "program": "dft", "energy_above_hull_meV_per_atom": 217, "band_gap_eV": 2.25, "magnetic_order": "none"}, "notes_on_the_results": {"notes": ["Spin–orbit coupling doesn't change the gap in r²SCAN on this structure, and so is taken not to change HSE06's.", "The remaining notes are on the crystal's structure and ground state.", "Its volume ends 7% smaller than in the measured structure from which it began. The calculation leaves out thermal and zero-point expansion."]}, "run_times": {"this_property": ["HSE06 single point with band energies (62 atoms, 18 k-points, bands at 6 k-points): 49 s on 32 vCPUs (Intel Xeon).", "r²SCAN single point, 2 runs (62 atoms): 6 s (18 k-points) and 75 s (60 k-points) on 16 vCPUs.", "r²SCAN single point with band energies, 2 runs (62 atoms, 18 k-points): 15 s (bands at 14 k-points) and 28 s (bands at 66 k-points) on 16 vCPUs (Intel Xeon).", "r²SCAN+SOC single point with band energies (62 atoms, 18 k-points, with a search for the band edges over many further k-points): 48 s on 16 vCPUs (Intel Xeon).", "Together these used 72 vCPU-minutes.", "Of these, the runs added for a study of the band edges with spin–orbit coupling (methods run: r²SCAN, r²SCAN+SOC) used 46 vCPU-minutes.", "A calculation may also rest on runs that weren't added for it."]}}